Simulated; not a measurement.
{"formula": "Ba2MnSnO6", "space_group": "Fm-3m", "property": "band gap and magnetic moments under pressure", "method": {"name": "r²SCAN+U (U = 1.7 eV on Mn), from cells of slightly less and more volume with the shape and atoms relaxed, at 0 K", "program": "dft", "known_error": "In our tests of r²SCAN on nine mostly stiff crystals without moments, the gap's dE/d ln V was on average 1.0 eV from the measured one and its dE/dP 7 meV per GPa, though a soft crystal's error per GPa can be many times that, and those tests say nothing of a magnet's slopes."}, "notes": ["The slopes leave out spin–orbit coupling, which can change them.", "The remaining notes are on the crystal's structure and ground state.", "In our tests on oxides, the gap in r²SCAN with a U missed measured ones by 0.5 eV on average, and was about as often too wide as too narrow.", "r²SCAN+U can choose the wrong magnetic order, or give one to a crystal that really has none."], "structure": {"cell": {"a": 8.035}, "sites": [["Ba", "8c", 0.25, 0.25, 0.25], ["Mn", "4a", 0, 0, 0], ["Sn", "4b", 0.5, 0.5, 0.5], ["O", "24e", 0.2418, 0, 0]], "relaxed_in": "r²SCAN+U (U = 1.7 eV on Mn)", "starting_structure": "a calculated one from the Alexandria database"}, "values": {"gap_slope_with_pressure_meV_per_GPa": 46.6, "gap_slope_with_log_volume_eV": -7.58, "least_direct_gap_slope_with_log_volume_eV": -7.76, "log_moment_slope_with_log_volume": 0.66, "hydrostatic_bulk_modulus_GPa": 163}, "ground_state": {"method": "r²SCAN+U", "program": "dft", "energy_above_hull_meV_per_atom": 71, "band_gap_eV": 0.63, "band_gap_with_spin_orbit_eV": 0.63, "magnetic_order": "antiferromagnetic"}, "notes_on_the_results": {"notes": ["With 2% less and more volume (steps of 0.02 in ln V), and the shape and atoms relaxed, in the same magnetic order, the pressure changes by +3.41 and −3.09 GPa, which is a bulk modulus of 163 GPa.", "The r²SCAN+U gap changes by +154 meV when squeezed and by −149 meV when stretched, so dE/d ln V is −7.58 eV and dE/dP is 46.6 meV per GPa.", "The least direct gap changes by +157 meV when squeezed and by −153 meV when stretched, so its dE/d ln V is −7.76 eV and its dE/dP is 47.7 meV per GPa.", "The integral of the spin density's size, which is 0.35 μB per atom, changes by −1.23% when squeezed and by +1.39% when stretched, so d ln m/d ln V is 0.66."]}, "run_times": {"this_property": ["r²SCAN+U relaxation in a fixed cell, 5 runs (20 atoms, 150 k-points, spin-polarised): from 12 s (1 step) to 20 s (3 steps) on 16 vCPUs (AMD EPYC), summing to 78 s.", "r²SCAN+U single point with band energies, 3 runs (20 atoms, 150 k-points, spin-polarised): from 12 s (bands at 16 k-points) to 15 s (bands at 27 k-points) on 16 vCPUs (AMD EPYC), summing to 41 s.", "Together these used 32 vCPU-minutes."]}}